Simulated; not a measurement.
{"material": "amorphous Al₂O₃ on InGaAs₂", "family": "amorphous insulators on silicon, germanium and other cubic channels", "design": {"channel": "InGaAs2", "host": "Al", "guest": null, "share": 0.4, "nitrogen": 0}, "what": "one periodic stack of amorphous Al₂O₃ and InGaAs₂(001), with two interfaces", "formula": "Al68Ga24In24As40O114", "method": "A stack is periodic, with two abrupt interfaces on InGaAs₂(001), and has no native oxide, interlayer, hydrogen or fixed charge. Both of the channel's faces end in Ga and In. The insulator has just enough extra anions to take the electrons of the faces' cut bonds. The channel is an unstrained, ordered cell of eight atoms, and not a random alloy. The insulator was melted and quenched between the faces by the learned potential PET-MAD, with every mass set to 25 u, under restraints that keep the channel whole, its back bonds free of anions, the anions apart and the film unpolarised. Then r²SCAN relaxed it for up to about eight steps at one k-point, with the channel's inner planes held, and lined up the two sides by the potentials at their atoms. The insulator's edges are medians over 6 cells of the glass alone, which PET-MAD quenched and r²SCAN relaxed. They are from PBE0 with 1/ε∞ of exact exchange, in one snapshot of PET-MAD's zero-point and 300 K vibrations. The channel's edges are HSE06's at r²SCAN's lattice, with the valence edge raised as spin–orbit coupling raises r²SCAN's. The code is our DFT code, but for the channel's lattice and spin–orbit shift and the glass's ε∞, which are VASP's.", "check_against_measurements": {"summary": "This method failed its check, against internal photoemission from one group on 12 channels and photoemission from seven groups on silicon. Between channels, a change in the insulator's conduction edge over the channel's valence edge was 0.68 eV off (root mean square), where 0.5 was allowed and predicting no change gives 0.70. A change of insulator was 0.69 eV off for electrons, against 0.64, and 0.87 for holes, against 0.92. Without silica, both were about twice as far off as predicting no change. Against internal photoemission, the conduction edges of insulators other than silica lay 0.5 eV too low on silicon, on average, and 0.5 eV too high on germanium. Barriers for holes were 0.7 eV too high on average, and Al₂O₃'s and HfO₂'s on silicon 0.9 to 2.3 eV too high. Nine of the alloy channels weren't compared, SiGe among them. The channel's gap, which the barrier for electrons subtracts, is unchecked, as are the density, the permittivity and the bonds.", "properties": {}}, "caveats": ["The potential feels no long-range field, and it sets where the ions near the interface end up, and so the interface's dipole. Melting eight pairs again in r²SCAN moved their mean barriers by up to 0.7 eV, and the standard errors leave that out.", "A stack has a gap if r²SCAN gives it over 0.3 eV at its one k-point. The others are averaged in, and the mean is unsound if they are the majority.", "By our own rule, a cell is partly crystallised if its cations' strongest Bragg peak is over half a perfect crystal's. Glassy ones have 0.15 to 0.4 of it, and some lie between.", "The hybrid's gaps of these glasses can miss those of real films by about 2 eV either way. Silica's is 9.9 eV against a measured 8.9 (Afanas'ev and Stesmans, 2000)."], "against_photoemission": "In this design's mean, the insulator's conduction edge over the channel's valence edge is 0.17 eV above one group's measured value, and the barrier for holes is 1.03 eV above what follows from that group's gap of the insulator.", "this_stack": {"electron_barrier_ev": 2.936, "hole_barrier_ev": 3.794, "r2scan_gap_at_one_k_point_ev": 1.256}, "mean_of_all_stacks": {"electron_barrier_ev": 3.103, "hole_barrier_ev": 3.626, "percent_with_a_gap": 100.0}, "partly_crystallised": false, "strongest_bragg_peak_of_the_cations": 0.14, "mean_atom_of_the_channel_faces": {"bonds_to_insulator_anions": 2.375, "bonds_to_insulator_cations": 0.375, "bonds_along_the_face": 0.0, "share_with_under_four_bonds": 0.062}, "largest_force_left_ev_angstrom": 0.098, "quench_ps": 13.8, "structure_from_learned_potential": {"lattice_angstrom": [[11.782, 0.0, 0.0], [0.0, 11.782, 0.0], [0.0, 0.0, 32.118]], "sites_fractional": [["Ga", 0.0419, 0.0172, 0.4534], ["In", 0.2678, 0.2577, 0.4629], ["Ga", 0.0051, 0.4992, 0.4455], ["In", 0.277, 0.7801, 0.4619], ["Ga", 0.4925, 0.996, 0.4524], ["In", 0.8689, 0.269, 0.4757], ["Ga", 0.4758, 0.4686, 0.4406], ["In", 0.7594, 0.7585, 0.4699], ["As", 0.1205, 0.3596, 0.4102], ["As", 0.3893, 0.1343, 0.4107], ["As", 0.126, 0.8693, 0.4112], ["As", 0.3803, 0.6327, 0.4125], ["As", 0.6332, 0.3586, 0.4167], ["As", 0.8948, 0.1264, 0.4152], ["As", 0.6197, 0.864, 0.4157], ["As", 0.8853, 0.6418, 0.412], ["Ga", 0.0021, 0.2475, 0.3648], ["In", 0.2537, 0.0064, 0.3669], ["Ga", 0.0024, 0.7526, 0.3655], ["In", 0.2463, 0.4985, 0.3668], ["Ga", 0.5092, 0.2553, 0.3667], ["In", 0.7473, 0.9983, 0.3694], ["Ga", 0.5038, 0.7475, 0.3663], ["In", 0.7483, 0.5016, 0.3692], ["As", 0.1151, 0.125, 0.321], ["As", 0.385, 0.375, 0.321], ["As", 0.1151, 0.625, 0.321], ["As", 0.385, 0.875, 0.321], ["As", 0.6151, 0.125, 0.321], ["As", 0.885, 0.375, 0.321], ["As", 0.6151, 0.625, 0.321], ["As", 0.885, 0.875, 0.321], ["Ga", 0.0, 0.0, 0.2751], ["In", 0.25, 0.25, 0.2751], ["Ga", 0.0, 0.5, 0.2751], ["In", 0.25, 0.75, 0.2751], ["Ga", 0.5, 0.0, 0.2751], ["In", 0.75, 0.25, 0.2751], ["Ga", 0.5, 0.5, 0.2751], ["In", 0.75, 0.75, 0.2751], ["As", 0.1151, 0.375, 0.2293], ["As", 0.385, 0.125, 0.2293], ["As", 0.1151, 0.875, 0.2293], ["As", 0.385, 0.625, 0.2293], ["As", 0.6151, 0.375, 0.2293], ["As", 0.885, 0.125, 0.2293], ["As", 0.6151, 0.875, 0.2293], ["As", 0.885, 0.625, 0.2293], ["Ga", 0.0, 0.25, 0.1834], ["In", 0.25, 0.0, 0.1834], ["Ga", 0.0, 0.75, 0.1834], ["In", 0.25, 0.5, 0.1834], ["Ga", 0.5, 0.25, 0.1834], ["In", 0.75, 0.0, 0.1834], ["Ga", 0.5, 0.75, 0.1834], ["In", 0.75, 0.5, 0.1834], ["As", 0.1151, 0.125, 0.1376], ["As", 0.385, 0.375, 0.1376], ["As", 0.1151, 0.625, 0.1376], ["As", 0.385, 0.875, 0.1376], ["As", 0.6151, 0.125, 0.1376], ["As", 0.885, 0.375, 0.1376], ["As", 0.6151, 0.625, 0.1376], ["As", 0.885, 0.875, 0.1376], ["Ga", 0.9938, 0.0066, 0.0896], ["In", 0.2417, 0.2558, 0.0909], ["Ga", 0.9968, 0.5049, 0.0925], ["In", 0.2421, 0.7579, 0.0906], ["Ga", 0.4934, 0.0069, 0.0952], ["In", 0.7411, 0.2597, 0.0919], ["Ga", 0.4985, 0.5034, 0.0959], ["In", 0.7451, 0.7603, 0.0907], ["As", 0.1164, 0.3922, 0.0445], ["As", 0.3862, 0.1301, 0.0479], ["As", 0.1194, 0.8982, 0.0417], ["As", 0.3764, 0.6153, 0.0526], ["As", 0.6298, 0.4125, 0.0501], ["As", 0.8681, 0.1376, 0.0407], ["As", 0.6091, 0.9015, 0.0468], ["As", 0.8872, 0.6372, 0.0464], ["Ga", 0.9594, 0.3063, 0.0075], ["In", 0.2783, 0.0049, 0.9917], ["Ga", 0.0325, 0.7378, 0.0051], ["In", 0.2705, 0.4902, 0.992], ["Ga", 0.5052, 0.2808, 0.0168], ["In", 0.6969, 0.057, 0.9925], ["Ga", 0.4809, 0.7628, 0.0159], ["In", 0.7526, 0.5581, 0.9882], ["Al", 0.0063, 0.5573, 0.682], ["O", 0.1019, 0.4279, 0.741], ["Al", 0.5503, 0.4144, 0.7033], ["Al", 0.5249, 0.5953, 0.9348], ["Al", 0.1825, 0.0681, 0.7204], ["O", 0.3141, 0.3487, 0.8979], ["O", 0.1673, 0.1038, 0.4679], ["O", 0.0174, 0.0114, 0.5113], ["Al", 0.6601, 0.7825, 0.9379], ["Al", 0.4401, 0.4025, 0.8675], ["Al", 0.7948, 0.5833, 0.8095], ["O", 0.4929, 0.5473, 0.679], ["Al", 0.189, 0.7628, 0.5708], ["Al", 0.8559, 0.5332, 0.5245], ["O", 0.9295, 0.4078, 0.8779], ["O", 0.2502, 0.2159, 0.5295], ["O", 0.9055, 0.0643, 0.6892], ["O", 0.7897, 0.4719, 0.6456], ["O", 0.8012, 0.6945, 0.846], ["O", 0.9235, 0.0705, 0.9203], ["O", 0.2283, 0.5309, 0.6474], ["O", 0.7331, 0.623, 0.51], ["O", 0.6752, 0.496, 0.7217], ["Al", 0.9283, 0.168, 0.7273], ["O", 0.382, 0.1263, 0.9387], ["O", 0.9496, 0.6577, 0.5202], ["O", 0.9995, 0.2639, 0.9525], ["Al", 0.6589, 0.3697, 0.5546], ["Al", 0.8849, 0.4275, 0.6059], ["O", 0.7587, 0.6847, 0.668], ["O", 0.7229, 0.9022, 0.6179], ["O", 0.1709, 0.6599, 0.9862], ["O", 0.1729, 0.0607, 0.9363], ["Al", 0.8942, 0.3526, 0.9273], ["Al", 0.8344, 0.0072, 0.639], ["O", 0.4758, 0.1403, 0.777], ["O", 0.7878, 0.6648, 0.7612], ["Al", 0.3466, 0.5001, 0.6808], ["O", 0.5137, 0.3677, 0.7565], ["Al", 0.6042, 0.8099, 0.6108], ["O", 0.1827, 0.7436, 0.5139], ["Al", 0.9561, 0.4221, 0.7587], ["Al", 0.6053, 0.6215, 0.5394], ["O", 0.0751, 0.9659, 0.7407], ["O", 0.9361, 0.5199, 0.8014], ["O", 0.7523, 0.1297, 0.6393], ["Al", 0.29, 0.726, 0.9583], ["O", 0.8759, 0.8503, 0.8858], ["Al", 0.8231, 0.9782, 0.9032], ["O", 0.8734, 0.3079, 0.7305], ["O", 0.7123, 0.9323, 0.94], ["O", 0.1393, 0.3559, 0.5841], ["Al", 0.8386, 0.8063, 0.7566], ["Al", 0.4939, 0.6742, 0.8566], ["O", 0.358, 0.836, 0.986], ["O", 0.3411, 0.8126, 0.5667], ["O", 0.905, 0.8273, 0.7093], ["O", 0.8821, 0.0899, 0.7738], ["O", 0.3156, 0.4924, 0.7371], ["O", 0.7566, 0.3145, 0.9073], ["O", 0.3883, 0.3442, 0.9824], ["Al", 0.6355, 0.3369, 0.938], ["O", 0.0235, 0.6844, 0.6527], ["O", 0.1217, 0.5287, 0.4802], ["Al", 0.2069, 0.0087, 0.8204], ["Al", 0.0213, 0.2127, 0.8384], ["O", 0.0409, 0.8346, 0.5686], ["O", 0.3862, 0.3988, 0.4803], ["O", 0.8835, 0.0452, 0.586], ["Al", 0.4429, 0.3894, 0.5314], ["O", 0.4767, 0.9147, 0.7502], ["O", 0.6911, 0.2286, 0.8129], ["O", 0.0098, 0.4657, 0.6378], ["O", 0.2731, 0.2049, 0.6257], ["O", 0.629, 0.6667, 0.5935], ["O", 0.6783, 0.2896, 0.5995], ["O", 0.9425, 0.9, 0.641], ["O", 0.3813, 0.6067, 0.9538], ["O", 0.6604, 0.3173, 0.6868], ["O", 0.0314, 0.3102, 0.7981], ["Al", 0.7027, 0.6385, 0.7169], ["Al", 0.787, 0.3387, 0.8517], ["O", 0.1263, 0.0678, 0.577], ["O", 0.3415, 0.6889, 0.8553], ["O", 0.9014, 0.507, 0.7156], ["Al", 0.4702, 0.6979, 0.6872], ["O", 0.3375, 0.9095, 0.9005], ["O", 0.9826, 0.7156, 0.9514], ["O", 0.3598, 0.3963, 0.5743], ["O", 0.883, 0.4448, 0.4796], ["Al", 0.1267, 0.1265, 0.5209], ["O", 0.9233, 0.861, 0.7981], ["O", 0.7327, 0.4567, 0.8264], ["Al", 0.1883, 0.6799, 0.666], ["Al", 0.7902, 0.179, 0.5873], ["O", 0.5886, 0.7021, 0.9788], ["O", 0.7433, 0.2743, 0.5206], ["O", 0.1432, 0.4794, 0.9382], ["O", 0.1014, 0.241, 0.8842], ["Al", 0.269, 0.2849, 0.5783], ["O", 0.1324, 0.0207, 0.6697], ["Al", 0.1338, 0.4935, 0.6063], ["O", 0.5458, 0.7256, 0.8112], ["O", 0.6158, 0.2231, 0.9762], ["O", 0.4063, 0.3553, 0.6808], ["Al", 0.7833, 0.4106, 0.698], ["Al", 0.2111, 0.0638, 0.6241], ["Al", 0.0977, 0.6195, 0.5197], ["O", 0.155, 0.475, 0.8558], ["O", 0.3251, 0.6816, 0.6913], ["O", 0.1162, 0.6271, 0.7115], ["O", 0.2783, 0.2873, 0.7811], ["O", 0.1999, 0.7306, 0.9141], ["Al", 0.804, 0.8471, 0.8341], ["O", 0.8065, 0.8524, 0.5323], ["Al", 0.2626, 0.8086, 0.8727], ["O", 0.5119, 0.1557, 0.6539], ["O", 0.0179, 0.2381, 0.5153], ["O", 0.7156, 0.8649, 0.7826], ["Al", 0.0497, 0.1412, 0.9259], ["Al", 0.0094, 0.5113, 0.8491], ["O", 0.4836, 0.7943, 0.6432], ["O", 0.0023, 0.6228, 0.8848], ["Al", 0.4092, 0.0397, 0.7443], ["Al", 0.8865, 0.7091, 0.9023], ["Al", 0.3978, 0.2712, 0.9345], ["Al", 0.6372, 0.22, 0.6462], ["Al", 0.3779, 0.4062, 0.7755], ["Al", 0.3826, 0.2095, 0.6649], ["Al", 0.7475, 0.6008, 0.6185], ["O", 0.9046, 0.281, 0.5925], ["O", 0.9668, 0.4651, 0.5574], ["O", 0.876, 0.2116, 0.8469], ["O", 0.2189, 0.7798, 0.6268], ["Al", 0.7901, 0.1182, 0.8175], ["O", 0.5012, 0.5359, 0.8823], ["O", 0.6934, 0.0885, 0.557], ["Al", 0.9115, 0.7623, 0.5565], ["Al", 0.1692, 0.3788, 0.8974], ["O", 0.5716, 0.8815, 0.5626], ["Al", 0.0063, 0.9809, 0.565], ["O", 0.7657, 0.4857, 0.57], ["O", 0.4005, 0.9003, 0.4865], ["O", 0.5971, 0.0718, 0.4814], ["O", 0.3342, 0.9888, 0.6257], ["O", 0.2946, 0.1029, 0.8509], ["O", 0.1457, 0.6117, 0.5725], ["Al", 0.9919, 0.9863, 0.7853], ["Al", 0.8944, 0.7605, 0.6534], ["O", 0.0871, 0.1864, 0.7304], ["Al", 0.0028, 0.9463, 0.6901], ["O", 0.7693, 0.6794, 0.9354], ["Al", 0.301, 0.0492, 0.9036], ["Al", 0.2608, 0.5747, 0.8349], ["Al", 0.3581, 0.1826, 0.8099], ["O", 0.1846, 0.8745, 0.835], ["Al", 0.0147, 0.3243, 0.5577], ["Al", 0.3525, 0.849, 0.6205], ["O", 0.3265, 0.1135, 0.7049], ["Al", 0.5614, 0.2596, 0.791], ["O", 0.8633, 0.4124, 0.9764], ["O", 0.5624, 0.4797, 0.5386], ["O", 0.534, 0.2724, 0.5352], ["O", 0.5809, 0.7262, 0.7234], ["Al", 0.7153, 0.944, 0.5622], ["Al", 0.1408, 0.2965, 0.7612], ["Al", 0.0958, 0.6291, 0.9309], ["O", 0.0692, 0.0744, 0.8209], ["O", 0.2709, 0.0511, 0.7731], ["O", 0.8568, 0.6955, 0.6007], ["O", 0.5071, 0.7021, 0.5141], ["O", 0.518, 0.3172, 0.9067], ["Al", 0.1836, 0.5558, 0.7499], ["O", 0.1752, 0.62, 0.7963], ["O", 0.7687, 0.9991, 0.85], ["Al", 0.5719, 0.8158, 0.7701], ["O", 0.6205, 0.4825, 0.9533], ["Al", 0.6258, 0.1685, 0.5183], ["Al", 0.4552, 0.8298, 0.5314], ["O", 0.555, 0.7311, 0.9034], ["O", 0.3695, 0.4786, 0.8229], ["O", 0.4567, 0.2875, 0.8299]]}, "structure_after_r2scan": {"lattice_angstrom": [[11.782, 0.0, 0.0], [0.0, 11.782, 0.0], [0.0, 0.0, 32.118]], "sites_fractional": [["Ga", 0.043, 0.0087, 0.4515], ["In", 0.2669, 0.2491, 0.4626], ["Ga", 0.0059, 0.4924, 0.4435], ["In", 0.2768, 0.7738, 0.461], ["Ga", 0.4953, 0.9843, 0.4514], ["In", 0.8777, 0.2581, 0.4749], ["Ga", 0.4755, 0.4639, 0.442], ["In", 0.7589, 0.7478, 0.4697], ["As", 0.1213, 0.3516, 0.4093], ["As", 0.3928, 0.1285, 0.4112], ["As", 0.1275, 0.8622, 0.4099], ["As", 0.3804, 0.6265, 0.4125], ["As", 0.6327, 0.3539, 0.4176], ["As", 0.896, 0.1193, 0.4138], ["As", 0.62, 0.8522, 0.4145], ["As", 0.8856, 0.638, 0.4117], ["Ga", 0.9995, 0.244, 0.3641], ["In", 0.2532, 0.0055, 0.3673], ["Ga", 0.0004, 0.7501, 0.3648], ["In", 0.2446, 0.4963, 0.367], ["Ga", 0.5084, 0.2541, 0.3671], ["In", 0.744, 0.9945, 0.3699], ["Ga", 0.5, 0.743, 0.3657], ["In", 0.7449, 0.4985, 0.37], ["As", 0.1151, 0.125, 0.321], ["As", 0.385, 0.375, 0.321], ["As", 0.1151, 0.625, 0.321], ["As", 0.385, 0.875, 0.321], ["As", 0.6151, 0.125, 0.321], ["As", 0.885, 0.375, 0.321], ["As", 0.6151, 0.625, 0.321], ["As", 0.885, 0.875, 0.321], ["Ga", 0.0, 0.0, 0.2751], ["In", 0.25, 0.25, 0.2751], ["Ga", 0.0, 0.5, 0.2751], ["In", 0.25, 0.75, 0.2751], ["Ga", 0.5, 0.0, 0.2751], ["In", 0.75, 0.25, 0.2751], ["Ga", 0.5, 0.5, 0.2751], ["In", 0.75, 0.75, 0.2751], ["As", 0.1151, 0.375, 0.2293], ["As", 0.385, 0.125, 0.2293], ["As", 0.1151, 0.875, 0.2293], ["As", 0.385, 0.625, 0.2293], ["As", 0.6151, 0.375, 0.2293], ["As", 0.885, 0.125, 0.2293], ["As", 0.6151, 0.875, 0.2293], ["As", 0.885, 0.625, 0.2293], ["Ga", 0.0, 0.25, 0.1834], ["In", 0.25, 0.0, 0.1834], ["Ga", 0.0, 0.75, 0.1834], ["In", 0.25, 0.5, 0.1834], ["Ga", 0.5, 0.25, 0.1834], ["In", 0.75, 0.0, 0.1834], ["Ga", 0.5, 0.75, 0.1834], ["In", 0.75, 0.5, 0.1834], ["As", 0.1151, 0.125, 0.1376], ["As", 0.385, 0.375, 0.1376], ["As", 0.1151, 0.625, 0.1376], ["As", 0.385, 0.875, 0.1376], ["As", 0.6151, 0.125, 0.1376], ["As", 0.885, 0.375, 0.1376], ["As", 0.6151, 0.625, 0.1376], ["As", 0.885, 0.875, 0.1376], ["Ga", 0.994, 0.0051, 0.0889], ["In", 0.2426, 0.254, 0.0908], ["Ga", 0.9971, 0.5036, 0.0921], ["In", 0.2417, 0.7571, 0.0905], ["Ga", 0.4946, 0.0052, 0.0945], ["In", 0.7427, 0.2576, 0.0914], ["Ga", 0.4986, 0.503, 0.0953], ["In", 0.7465, 0.7577, 0.0904], ["As", 0.1138, 0.3871, 0.0437], ["As", 0.3834, 0.1248, 0.0473], ["As", 0.1167, 0.8922, 0.0402], ["As", 0.3721, 0.6108, 0.0519], ["As", 0.6272, 0.4078, 0.049], ["As", 0.8656, 0.1314, 0.0395], ["As", 0.6075, 0.8945, 0.0457], ["As", 0.8836, 0.6302, 0.0454], ["Ga", 0.9558, 0.2999, 0.0064], ["In", 0.2768, 0.9967, 0.9911], ["Ga", 0.0292, 0.7288, 0.0036], ["In", 0.2673, 0.4813, 0.991], ["Ga", 0.5022, 0.2739, 0.0161], ["In", 0.693, 0.0479, 0.9914], ["Ga", 0.4777, 0.7558, 0.0145], ["In", 0.7465, 0.5475, 0.9874], ["Al", 0.0034, 0.5438, 0.6805], ["O", 0.0975, 0.4106, 0.7395], ["Al", 0.5481, 0.3975, 0.7022], ["Al", 0.519, 0.5833, 0.9336], ["Al", 0.1792, 0.0505, 0.7194], ["O", 0.3084, 0.333, 0.897], ["O", 0.1691, 0.094, 0.4663], ["O", 0.0199, 0.9992, 0.5094], ["Al", 0.6553, 0.7697, 0.9362], ["Al", 0.4333, 0.3871, 0.8663], ["Al", 0.7899, 0.5675, 0.8083], ["O", 0.4811, 0.5308, 0.6792], ["Al", 0.1901, 0.7491, 0.5692], ["Al", 0.8589, 0.5191, 0.5232], ["O", 0.9243, 0.3931, 0.8764], ["O", 0.2536, 0.2007, 0.5292], ["O", 0.9033, 0.0494, 0.6877], ["O", 0.79, 0.4556, 0.6435], ["O", 0.7987, 0.6785, 0.8449], ["O", 0.9182, 0.0567, 0.9193], ["O", 0.2327, 0.5194, 0.6461], ["O", 0.7353, 0.6085, 0.5083], ["O", 0.6718, 0.4804, 0.7189], ["Al", 0.9249, 0.152, 0.7261], ["O", 0.3777, 0.1123, 0.9384], ["O", 0.9518, 0.6433, 0.5191], ["O", 0.9942, 0.2525, 0.9517], ["Al", 0.6628, 0.3542, 0.5519], ["Al", 0.8867, 0.4126, 0.6043], ["O", 0.7553, 0.6687, 0.6662], ["O", 0.7228, 0.8863, 0.6168], ["O", 0.1665, 0.6507, 0.9853], ["O", 0.168, 0.0502, 0.9354], ["Al", 0.8885, 0.3407, 0.9261], ["Al", 0.8339, 0.9931, 0.6375], ["O", 0.4716, 0.1248, 0.7758], ["O", 0.7843, 0.6476, 0.7597], ["Al", 0.3433, 0.4683, 0.6784], ["O", 0.5101, 0.3525, 0.7552], ["Al", 0.6049, 0.7921, 0.6098], ["O", 0.1823, 0.7347, 0.5124], ["Al", 0.9517, 0.4065, 0.7573], ["Al", 0.6067, 0.6062, 0.5373], ["O", 0.071, 0.95, 0.7398], ["O", 0.9314, 0.5039, 0.8], ["O", 0.7527, 0.1158, 0.6369], ["Al", 0.2848, 0.7166, 0.9574], ["O", 0.8716, 0.8356, 0.8849], ["Al", 0.8183, 0.9637, 0.9021], ["O", 0.8693, 0.2918, 0.7289], ["O", 0.7065, 0.9187, 0.9383], ["O", 0.1452, 0.3436, 0.5836], ["Al", 0.8344, 0.7896, 0.7558], ["Al", 0.4875, 0.6578, 0.8553], ["O", 0.3546, 0.8277, 0.9842], ["O", 0.344, 0.7927, 0.5659], ["O", 0.8986, 0.8134, 0.7083], ["O", 0.8775, 0.0737, 0.7724], ["O", 0.3108, 0.4735, 0.7342], ["O", 0.7513, 0.3017, 0.906], ["O", 0.385, 0.334, 0.981], ["Al", 0.63, 0.3258, 0.9365], ["O", 0.0194, 0.6718, 0.6523], ["O", 0.1255, 0.523, 0.4767], ["Al", 0.2017, 0.9941, 0.8198], ["Al", 0.0164, 0.1979, 0.8375], ["O", 0.0402, 0.8207, 0.5669], ["O", 0.3841, 0.3902, 0.4802], ["O", 0.8832, 0.0298, 0.5839], ["Al", 0.4466, 0.3722, 0.5302], ["O", 0.474, 0.8974, 0.7507], ["O", 0.686, 0.2134, 0.8121], ["O", 0.0114, 0.4531, 0.6362], ["O", 0.2722, 0.1849, 0.6251], ["O", 0.6288, 0.6493, 0.5914], ["O", 0.6768, 0.2743, 0.597], ["O", 0.9402, 0.8851, 0.6397], ["O", 0.3762, 0.5972, 0.953], ["O", 0.6575, 0.3018, 0.6843], ["O", 0.0267, 0.2936, 0.7967], ["Al", 0.6996, 0.623, 0.7152], ["Al", 0.7815, 0.323, 0.8503], ["O", 0.1269, 0.0519, 0.5756], ["O", 0.3354, 0.6749, 0.8534], ["O", 0.8989, 0.4908, 0.7138], ["Al", 0.4631, 0.6832, 0.687], ["O", 0.3307, 0.8972, 0.8985], ["O", 0.9779, 0.7016, 0.9502], ["O", 0.3707, 0.3724, 0.5751], ["O", 0.8858, 0.4337, 0.4775], ["Al", 0.1302, 0.1118, 0.5199], ["O", 0.919, 0.845, 0.7971], ["O", 0.7275, 0.4407, 0.8247], ["Al", 0.1889, 0.67, 0.6662], ["Al", 0.791, 0.1648, 0.5849], ["O", 0.5831, 0.692, 0.9772], ["O", 0.7531, 0.2553, 0.5206], ["O", 0.1402, 0.4677, 0.9369], ["O", 0.0953, 0.2275, 0.8832], ["Al", 0.2725, 0.2675, 0.5784], ["O", 0.1305, 0.0029, 0.6686], ["Al", 0.1358, 0.482, 0.6053], ["O", 0.5411, 0.7033, 0.8094], ["O", 0.6123, 0.2145, 0.9756], ["O", 0.4068, 0.3306, 0.6791], ["Al", 0.781, 0.3946, 0.6959], ["Al", 0.2097, 0.0441, 0.6231], ["Al", 0.1003, 0.6085, 0.5176], ["O", 0.1498, 0.4596, 0.8543], ["O", 0.3194, 0.6951, 0.6921], ["O", 0.1158, 0.6083, 0.7094], ["O", 0.2741, 0.2717, 0.7791], ["O", 0.1951, 0.7179, 0.9129], ["Al", 0.8003, 0.8312, 0.8333], ["O", 0.8072, 0.8376, 0.5309], ["Al", 0.2568, 0.7946, 0.8712], ["O", 0.5132, 0.1346, 0.6513], ["O", 0.024, 0.2259, 0.5146], ["O", 0.7112, 0.8458, 0.7821], ["Al", 0.0438, 0.1289, 0.9253], ["Al", 0.0041, 0.4964, 0.848], ["O", 0.4845, 0.7747, 0.6416], ["O", 0.998, 0.6081, 0.8837], ["Al", 0.4055, 0.0214, 0.7443], ["Al", 0.8822, 0.6941, 0.9012], ["Al", 0.3937, 0.2577, 0.9339], ["Al", 0.6361, 0.2041, 0.6436], ["Al", 0.3736, 0.3903, 0.774], ["Al", 0.3834, 0.1842, 0.6634], ["Al", 0.7473, 0.5847, 0.6166], ["O", 0.9074, 0.2654, 0.5918], ["O", 0.9693, 0.4485, 0.5558], ["O", 0.871, 0.1962, 0.8454], ["O", 0.2151, 0.7637, 0.6245], ["Al", 0.7854, 0.1026, 0.8162], ["O", 0.4914, 0.5211, 0.8816], ["O", 0.6921, 0.0718, 0.5555], ["Al", 0.9121, 0.7473, 0.5554], ["Al", 0.1639, 0.3653, 0.8966], ["O", 0.5737, 0.8635, 0.5612], ["Al", 0.0063, 0.9666, 0.563], ["O", 0.7684, 0.4699, 0.568], ["O", 0.4029, 0.8899, 0.4863], ["O", 0.608, 0.0583, 0.477], ["O", 0.3326, 0.969, 0.624], ["O", 0.2887, 0.0897, 0.8499], ["O", 0.1489, 0.5968, 0.57], ["Al", 0.9873, 0.9701, 0.7843], ["Al", 0.8903, 0.7466, 0.6522], ["O", 0.0838, 0.1698, 0.7288], ["Al", 0.9993, 0.9301, 0.6891], ["O", 0.7644, 0.6661, 0.9341], ["Al", 0.2953, 0.0371, 0.9028], ["Al", 0.255, 0.5598, 0.8334], ["Al", 0.3525, 0.1666, 0.8083], ["O", 0.1786, 0.8593, 0.8332], ["Al", 0.0197, 0.3089, 0.558], ["Al", 0.3518, 0.8285, 0.6204], ["O", 0.325, 0.0923, 0.7038], ["Al", 0.5562, 0.2442, 0.7901], ["O", 0.8594, 0.4038, 0.9748], ["O", 0.5653, 0.464, 0.5363], ["O", 0.541, 0.258, 0.5294], ["O", 0.5776, 0.7091, 0.7221], ["Al", 0.7156, 0.9281, 0.5614], ["Al", 0.136, 0.2797, 0.7599], ["Al", 0.0915, 0.6163, 0.9299], ["O", 0.064, 0.0596, 0.8198], ["O", 0.2672, 0.0362, 0.7727], ["O", 0.8558, 0.68, 0.5991], ["O", 0.5102, 0.6875, 0.511], ["O", 0.513, 0.3025, 0.9051], ["Al", 0.1798, 0.5376, 0.7482], ["O", 0.1706, 0.6029, 0.7943], ["O", 0.7652, 0.9836, 0.8486], ["Al", 0.5683, 0.7965, 0.7694], ["O", 0.6148, 0.4711, 0.9515], ["Al", 0.6332, 0.152, 0.5154], ["Al", 0.4569, 0.8132, 0.5303], ["O", 0.551, 0.7164, 0.9013], ["O", 0.3635, 0.4635, 0.8212], ["O", 0.4504, 0.2731, 0.8283]]}, "definitions": "The barrier for holes is the channel's valence edge less the insulator's, and that for electrons is the insulator's conduction edge less the channel's. By our own rule, the glass's valence edge passes over one filled level for every 20 anions, which in oxides usually puts it 0.2 to 0.7 eV under the highest, and with nitrogen can put it further. Its conduction edge passes over up to as many empty levels that are spread over fewer than ten atoms.", "run_times": ["r²SCAN and HSE06 on the channel's crystal in our DFT code (8 atoms): 279 s on 16 vCPUs (AMD EPYC).", "melt, quench and vibrations of the glass with PET-MAD, 6 runs (125 atoms): 1,840 to 2,189 s each on 4 vCPUs (Intel Xeon).", "r²SCAN relaxation of the glass in our DFT code, 6 runs (125 atoms): 111 to 282 s each on 16 vCPUs (AMD EPYC, Intel Xeon).", "levels of the glass in our DFT code, once with HSE06 and twice with dielectric-dependent PBE0, 6 runs (125 atoms): 141 to 354 s each on 16 vCPUs (AMD EPYC, Intel Xeon).", "melt and quench of the insulator on the channel with PET-MAD, 10 runs (270 atoms): 968 to 1,851 s each on 16 vCPUs (AMD EPYC, Intel Xeon).", "r²SCAN relaxation of the stack in our DFT code, 10 runs (270 atoms): 199 to 437 s each on 16 vCPUs (AMD EPYC, Intel Xeon)."]}